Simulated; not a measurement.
{"material": "amorphous B₆₅Al₁₉Si₁₀Mg₆ oxide", "nominal_atomic_percent": {"Al": 7.54, "B": 25.79, "Mg": 2.38, "O": 60.32, "Si": 3.97}, "how_its_cells_were_made": "The learned potential PET-MAD-S 1.6 cooled 6 melts of about 99 atoms (starting temperature 3100 to 3600 K) at 84 to 100 K/ps, with its pressure corrected to DFT's, to 45% of their starting temperature, and then to 300 K in a few ps. VASP, in r²SCAN+rVV10 without spin, then relaxed each glass's atoms and volume at 0 K. Springs kept the hot anions from pairing. So fast a quench leaves more disorder than a real glass has, and the composition may really crystallise or unmix.", "caution": "Some of these results are doubtful; see the notes after them.", "cell": "Number 4 of 6. One cell's values scatter about the glass's.", "atoms_in_the_cell": {"Al": 7, "B": 25, "Mg": 2, "O": 58, "Si": 4}, "structure": {"method": "A learned potential's quench, last relaxed in r²SCAN+rVV10 by our DFT code.", "cubic_cell_side_angstrom": 10.771, "positions_angstrom": {"Al": [[1.0, 6.8, 6.37], [9.84, 4.14, 7.47], [2.65, 2.99, 9.85], [1.65, 3.36, 2.17], [10.06, 8.45, 4.91], [7.3, 3.97, 5.22], [7.74, 9.51, 2.29]], "B": [[2.81, 5.8, 2.44], [5.29, 2.81, 6.87], [0.53, 1.71, 7.3], [4.87, 10.03, 8.25], [5.53, 6.58, 9.5], [10.05, 4.84, 1.13], [9.42, 5.61, 5.12], [8.0, 9.79, 6.4], [2.96, 2.06, 7.32], [3.24, 5.44, 6.29], [3.6, 8.09, 9.44], [10.02, 8.34, 1.93], [7.66, 7.9, 9.27], [8.68, 4.45, 3.06], [4.16, 10.15, 5.9], [1.63, 4.69, 8.02], [9.15, 5.67, 9.67], [1.75, 9.68, 5.24], [5.17, 9.72, 1.09], [1.36, 8.26, 8.91], [5.47, 6.07, 5.36], [1.51, 0.64, 3.2], [7.47, 1.99, 10.74], [8.97, 1.13, 1.7], [0.52, 10.54, 8.92]], "Mg": [[2.17, 8.66, 1.28], [9.75, 8.47, 10.38]], "O": [[0.53, 5.15, 7.27], [9.34, 5.49, 3.79], [6.62, 2.99, 10.47], [1.7, 2.12, 6.71], [4.01, 9.03, 8.58], [10.05, 6.76, 5.63], [1.89, 2.35, 0.63], [4.22, 6.92, 9.75], [8.11, 9.22, 9.37], [8.75, 8.43, 1.32], [4.87, 9.88, 4.77], [9.97, 5.63, 10.75], [7.95, 3.53, 3.67], [10.12, 8.32, 3.25], [1.42, 4.03, 9.16], [6.03, 5.35, 9.6], [0.96, 8.58, 5.52], [2.75, 7.02, 2.21], [0.45, 4.46, 1.65], [8.82, 0.08, 2.51], [6.41, 9.97, 1.19], [1.51, 1.98, 3.26], [6.36, 7.65, 9.16], [2.36, 6.13, 5.53], [6.92, 8.95, 6.23], [10.22, 1.55, 1.24], [10.21, 2.47, 7.38], [4.55, 5.26, 5.97], [4.1, 3.73, 10.39], [6.68, 5.59, 5.06], [1.49, 7.41, 7.93], [3.02, 1.79, 8.65], [0.27, 9.14, 8.97], [5.8, 10.48, 9.14], [6.96, 8.73, 3.6], [4.84, 10.57, 7.02], [1.54, 0.03, 1.9], [2.89, 4.88, 7.52], [9.14, 9.62, 5.73], [3.96, 9.45, 0.98], [7.89, 0.02, 7.36], [4.03, 2.34, 6.51], [2.83, 9.93, 6.02], [0.28, 8.35, 1.04], [5.52, 3.24, 8.15], [0.81, 0.32, 10.13], [2.3, 8.3, 9.95], [5.14, 7.38, 5.12], [8.71, 7.02, 9.42], [6.31, 2.83, 5.98], [0.47, 0.38, 7.76], [7.94, 1.09, 9.78], [8.86, 4.53, 1.71], [7.9, 1.84, 1.24], [8.92, 4.7, 8.81], [2.9, 4.53, 2.63], [8.94, 4.62, 5.98], [1.4, 10.52, 4.22]], "Si": [[5.5, 3.79, 9.64], [0.89, 1.05, 0.77], [7.39, 10.67, 8.88], [6.03, 8.71, 4.88]]}}, "density": {"method": "The volume that VASP's r²SCAN+rVV10 gave after the learned potential's quench.", "known_error": "It was 4% from the measured density (root mean square) in 45 oxide glasses and dense films.", "g_per_cm3": 2.06}, "thermal_conductivity": {"method": "Calculated by the harmonic theory of Allen and Feldman, in r²SCAN+rVV10 without spin, by our plane-wave PAW DFT code. That relaxed the cell's atoms again at its volume, to 0.003 eV/Å, and found its force constants by perturbation theory, at 500 eV and Γ. They were interpolated to 4×4×4 wavevectors, with the long-ranged forces of the Born charges. A mode's diffusivity sums its couplings to the others by the heat flux, and we gave that sum's delta function a Gaussian's standard deviation of 1.9 meV, which is four spacings of the lower half of the modes. The modes have Bose–Einstein statistics, and the structure is frozen at every temperature. Anharmonicity, the long free paths of sound waves, any electrons' heat and a film's interfaces are left out.", "known_error": "It usually reads low, and it failed its check on films. For about 55 bulk oxide glasses at room temperature, it gave a median 0.8 of the measured value, and 0.65 to 1.1 for eight in ten. About a quarter of those were measured as diffusivities, which we multiplied by our own heat capacities. For 19 oxide and nitride films the median was 0.8 too, but that range was 0.5 to 1.6, and it predicted the changes between one laboratory's films no better than assuming none. In–Zn and In–Ga–Zn oxides read 0.45 to 0.75, and no oxide of Hf or Zr could be checked. Other temperatures are nearly unchecked, and the cold values can be much lower still, as Si₃N₄'s was at 100 K.", "at_300_k_w_per_m_k": 0.631, "along_x_y_and_z_at_300_k_w_per_m_k": [0.699, 0.6, 0.594], "by_temperature_w_per_m_k": {"100 K": 0.319, "150 K": 0.43, "200 K": 0.513, "250 K": 0.579, "300 K": 0.631, "400 K": 0.71, "500 K": 0.765, "600 K": 0.805}}, "dielectric_response": {"method": "Perturbation theory in r²SCAN+rVV10 by our DFT code, on a shifted 2×2×2 mesh, with the ions' part from the harmonic modes at Γ. One soft mode can dominate that part in a cell.", "known_error": "These weren't themselves checked against measurements. In 356 oxide cells both constants were a median 2% above those of a method in VASP, whose static constant erred by about 25% against measured oxides. That one was 1.6 to 1.8 times too high for five of nine films with much La or Zr, and only 0.4 to 0.6 of the four highest measured constants, those of Nb₂O₅, SrTa₂O₆, LaLuO₃ and a bismuth borate.", "electronic_dielectric_constant": 2.21, "static_dielectric_constant": 4.17, "mean_born_charges_e": {"Al": 2.73, "B": 2.15, "Mg": 2.07, "O": -1.55, "Si": 3.24}}, "notes_on_the_results": {"caution": ["In this cell, as last relaxed in r²SCAN+rVV10 by our DFT code, boron has only two neighbours within 2 Å at 2 of 25 sites. The learned potential's fast quench often leaves such atoms, which a real glass needn't have. In r²SCAN+rVV10, cells with them typically have a harmonic mode at 1,800 to 2,100 cm⁻¹, which cells without them lack."]}, "run_times": ["r²SCAN+rVV10 relaxation, perturbation theory with a field and Allen–Feldman sums in our DFT code (96 atoms): 320 s on 16 vCPUs (AMD EPYC)."]}